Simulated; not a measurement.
{"formula": "NiAuSe2", "space_group": "R-3m", "property": "optical response and colour of a metal", "method": {"name": "r²SCAN", "program": "dft", "known_error": "In our tests on 21 metals, its reflectance near 633 nm missed the measured one by 4 percentage points in the median, but by 19 to 28 in copper, TiN and AuAl₂, and in an earlier test by 38 in VN."}, "notes": ["The spectrum is that of independent particles, without local fields or spin–orbit coupling. The free electrons' damping isn't calculated, but taken as 0.1 eV. The transitions between bands are smeared by 0.1 eV, and their lifetimes, which would smooth peaks and dips, are left out.", "A reflectance is a flat surface's at normal incidence, and the colour is that of its mirror reflection in daylight. They and ε are means over polarisations. The film is free-standing and has that mean ε, and the sunlight is AM1.5G. The sphere is far smaller than the wavelength, and a value for a range is a mean over photon energy. The dip is the lowest clear local minimum from 390 to 750 nm, and its place is only rough.", "r²SCAN puts the filled d bands of Au too high, so any transitions from them begin too low, in a true metal by some tenths of an eV. These are the figures of the magnetic order that is given, and can change much with that order. The plasma energy and colour can be far off if the moments are false.", "The lowest plasmon is taken as the first energy at which ε₁ rises through zero with an ε₂ under 2, or under 5 if that zero is sharp. The strongest peak of energy loss can lie far higher. Over 8 eV ε₁ often grazes zero, so the plasmon can be many eV wide, and another zero could have counted. Its energy hasn't been tested against measurement.", "The remaining notes are on the crystal's structure and ground state.", "Without a U, r²SCAN can turn an insulating sulfide or selenide with moments into a metal, as r²SCAN did GaV₄S₈ in our tests, though most such metals had no gap in HSE06 either.", "r²SCAN can give a metal moments that are too large, or that the real one lacks, and can choose the wrong order."], "caution": "The crystal's structure or ground state is in some doubt; see the notes after the results.", "structure": {"cell": {"a": 3.58, "c": 22.126}, "sites": [["Ni", "3a", 0, 0, 0], ["Au", "3b", 0, 0, 0.5], ["Se", "6c", 0, 0, 0.3906]], "relaxed_in": "r²SCAN", "starting_structure": "a calculated one from the Alexandria database"}, "values": {"unscreened_plasma_energy_of_free_electrons_eV": 2.76, "least_unscreened_plasma_energy_over_polarisations_eV": 1.16, "polarisation_of_plasmon_and_onset": "across c", "lowest_plasmon_eV": 18.25, "interband_onset_eV": null, "reflectance_percent": {"450 nm": 31, "550 nm": 40, "633 nm": 35, "650 nm": 33}, "permittivity_at_633_nm": {"ε1": 8.3, "ε2": 9.4}, "dip_in_reflectance": {"wavelength_nm": 440, "reflectance_percent": 31}, "interband_ε2": {"0.5 eV": 11, "0.75 eV": 9.8, "1 eV": 15, "1.25 eV": 22, "1.5 eV": 12, "2 eV": 10, "3 eV": 8.3, "5 eV": 7.7}, "colour_CIELAB": {"L*": 69, "a*": -5, "b*": 8, "C*": 9}, "sunlight_absorbed_by_an_opaque_piece_percent": 58, "daylight_through_a_10_nm_film_percent": 37, "width_of_hyperbolic_range_eV": 0.33, "absorption_of_a_small_sphere_in_water_um2_per_um3": {"400 to 700 nm": 15, "700 to 1350 nm": 8.7}, "mean_interband_ε2_from_800_to_2500_nm": 14}, "ground_state": {"method": "r²SCAN", "program": "dft", "energy_above_hull_meV_per_atom": 24, "magnetic_order": "antiferromagnetic"}, "notes_on_the_results": {"notes": ["The free electrons' plasma energy is 2.76 eV (3.3 across c and 1.2 along c). The plasmon is given for light polarised across c, where the crystal conducts best. That polarisation's ε₁ first rises through zero at 1.02 eV, but with an ε₂ of 11 that is too damped to count as a plasmon. The lowest zero that is sharp, or has little loss, is the plasmon at 18.25 eV.", "Up to 8 eV, the mean ε₂ of the transitions between bands has local peaks of 25 at 1.2 eV, 12 at 2.2 eV and 11 at 3.4 eV. For light polarised across c, the ε₂ of the transitions between bands is already over 1 at 0.3 eV, the lowest energy that is looked at, so no onset is given. A clear window, in which it stays under 1 just above the plasmon, is looked for only where the plasmon lies under 5 eV.", "At 633 nm, depending on the polarisation, it reflects 34% across c and 38% along c, a contrast of 3 points by the unrounded values.", "Between 0.5 and 5 eV, a small sphere of it in water absorbs with its most prominent peak at 1.65 eV, where its cross-section for each volume is 13 μm² per μm³ and ε is 1.7 + 11i for the polarisation that absorbs most. By 5 eV that cross-section has risen further, to 53. The sphere's plasmon needs ε₁ near −3.5 and a small ε₂.", "From 0.3 eV, the lowest energy that is looked at, to 0.63 eV the crystal is hyperbolic: ε₁ is negative for one polarisation and positive for another, and in both larger in size than ε₂. The loss matters least at 0.30 eV, where ε is −91 + 61i across c and 14 + 5.8i along c. Its upper end is set by the negative ε₁, and just beyond it ε is −15 + 15i across c.", "The remaining notes are on the crystal's structure and ground state.", "The Ni ions lie on a symmetry axis and, by a rough count from the net moment, may have their d level partly filled, and no run started from a Jahn–Teller distortion that alternates from ion to ion. So r²SCAN could have missed a gap that needs such a distortion, or an order of the orbitals or charges."]}, "run_times": {"this_property": ["r²SCAN single point with independent-particle optics (8 atoms, 1,568 k-points, 128 bands, k·p interpolation between the k-points, spin-polarised): 2.0 min on 16 vCPUs (AMD EPYC)."]}}